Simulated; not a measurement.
{"formula": "RbAg3S2", "space_group": "C2/m", "property": "electronic permittivity and Born charges", "method": {"name": "HSE06 perturbation theory, with the ions held, on the structure from r²SCAN", "program": "dft", "known_error": "In our tests of HSE06 on 19 crystals without moments, the electronic permittivity was typically 2% from the measured one, and at worst 35% too low."}, "notes": ["The structure's stability wasn't tested in HSE06.", "The remaining notes are on the crystal's structure and ground state.", "r²SCAN puts Cu's and Ag's filled d levels too high, so such a compound's gap is typically 0.6 to 1.1 eV too narrow, and can close."], "caution": "Some of these results are doubtful; see the notes after them.", "values": {"electronic_permittivity": null, "refractive_index": null, "principal_refractive_indices": null, "birefringence": null, "reflectance_below_the_gap": null, "electronic_polarisability_Å3_per_formula_unit": null, "electronic_permittivity_tensor": null, "born_charges_e": null}, "structure": {"cell": {"a": 16.073, "b": 4.298, "c": 8.858, "beta": 114.34}, "sites": [["Rb", "4i", 0.1329, 0, 0.0414], ["Ag", "4i", 0.0604, 0, 0.4054], ["Ag", "4i", 0.3111, 0, 0.5865], ["Ag", "4i", 0.4025, 0, 0.3493], ["S", "4i", 0.1967, 0, 0.704], ["S", "4i", 0.4805, 0, 0.773]], "relaxed_in": "r²SCAN", "starting_structure": "a calculated one from the Materials Project"}, "ground_state": {"method": "r²SCAN", "program": "dft", "energy_above_hull_meV_per_atom": 9, "magnetic_order": "none"}, "notes_on_the_results": {"notes": ["Those differ slightly, which adds to the error of any difference between the runs, and can by itself fail a check.", "The numbers that follow are only as calculated, and are too unsure to count as results. The response to a field didn't converge with the k-points of our usual mesh, and no finer one was run.", "Electronic permittivity ε∞, with the ions held: 6.11 along b, and from 4.72 to 6.07 in the plane of a and c, with a mean of 5.63. Well below the gap and above the vibrations, the mean gives a refractive index of 2.373, and the birefringence is 0.298.", "Born charges in e, as means over directions: Rb +1.45 (principal values +1.19, +1.19 and +1.95), Ag1 +0.90 (principal values +0.28, +0.96 and +1.46), Ag2 +0.90 (principal values +0.61, +0.69 and +1.39), Ag3 +0.97 (principal values +0.31, +1.20 and +1.40), S1 −2.15 (principal values −2.52, −2.20 and −1.74), S2 −2.06 (principal values −2.23, −2.09 and −1.87).", "Where the gap without exact exchange is narrow or closed, as it is here, HSE06's electronic permittivity can be far off.", "The remaining notes are on the crystal's structure and ground state.", "Another structure of this formula, one from OQMD in space group P-3m1, lies 6 meV per atom below the crystal."]}, "run_times": {"this_property": ["HSE06 single point (12 atoms, 36 k-points): 41 s on 16 vCPUs (Intel Xeon).", "HSE06 DFPT permittivity and Born charges with their ground state (12 atoms, 36 k-points): 21 min on 32 vCPUs (Intel Xeon).", "r²SCAN DFPT permittivity and Born charges with their ground state (12 atoms, 36 k-points): 2.5 min on 16 vCPUs (Intel Xeon).", "r²SCAN DFPT permittivity and Born charges with their ground state (12 atoms, 144 k-points, 576-point k-mesh for the density and further k-points of its own for the field's response): 3.6 min on 16 vCPUs (AMD EPYC).", "Together these used 13 vCPU-hours."]}}